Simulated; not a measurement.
{"formula": "NaPu(CO3)2", "space_group": "Pmc2_1", "property": "relaxed structure and formation energy", "method": {"name": "r²SCAN+U (U = 1 eV on Pu)", "program": "dft", "known_error": "On 18 oxides and halides of Np and Pu in our tests, each left out of the fit of its elements' energies, it missed measured formation enthalpies by 0.04 eV per atom on average, but, partly against estimated enthalpies, it put some halides 0.05 to 0.27 too low."}, "notes": ["A learned potential took the relaxation's first steps, and DFT finished it. No distortion of lower symmetry was looked for, except any that an order of spins or orbitals brings, so the crystal may be unstable against one.", "The values with spin–orbit coupling rest on a further run, with no atom moved and the spins started along c. All the others leave it out.", "The hull is built from a list of measured and predicted phases of these elements, in the same method. Most of those were relaxed by a learned potential and then loosely by DFT, which in a few left the potential's cell as it was.", "The energies of the metals with a U, and of O₂, F₂ and Cl₂, each have a shift that is fitted to measured formation enthalpies.", "The density takes Pu's mass number as 244.", "A label such as C1 counts that element's sites, in the structure's order.", "The formation energy is relative to bcc Na, Pu's fitted energy, graphite and O₂'s fitted energy.", "Our list of phases has no other structure of this formula, so none was compared.", "The moments on plutonium are the spins alone, without the orbital moment, which opposes the spin and is usually as large or larger. The real moments on plutonium, and their order, may be quite different, or they may vanish. With five 5f electrons plutonium's real moment is about 1 μB at most, and with six it is zero, so a larger spin here doesn't mean a larger real moment.", "Plutonium has no stable isotope, so this crystal is radioactive.", "Its gap is called direct or indirect in the zone of the magnetic cell, which is twice as large as the crystal's primitive cell and folds its bands.", "The formation energy isn't corrected for spin–orbit coupling.", "In our tests on NpO₂ and PuO₂, the gap in r²SCAN+U was 0.9 to 1.4 eV too narrow (against the measured gaps in McCleskey et al., J. Appl. Phys. 113, 013515, 2013).", "With spin–orbit coupling a gap in r²SCAN+U is usually too narrow, so it needn't be nearer the real one than the gap without.", "r²SCAN+U can choose the wrong magnetic order, or give one to a crystal that really has none."], "caution": "Some of these results are doubtful; see the notes after them.", "structure": {"cell": {"a": 5.117, "b": 6.396, "c": 7.091}, "sites": [["Na", "2a", 0, 0.026, 0], ["Pu", "2b", 0.5, 0.3618, 0.3038], ["C", "2a", 0, 0.4684, 0.9675], ["C", "2b", 0.5, 0.0835, 0.7157], ["O", "2a", 0, 0.3541, 0.3827], ["O", "2b", 0.5, 0.2657, 0.6381], ["O", "4c", 0.2204, 0.3804, 0.0035], ["O", "4c", 0.2868, 0.0129, 0.2529]], "relaxed_in": "r²SCAN+U (U = 1 eV on Pu)", "before_relaxation": {"source": "a guess, made by putting other elements into another crystal's structure, and relaxing or resizing it with learned potentials", "space_group": "Pmc2_1", "cell": {"a": 5.087, "b": 6.35, "c": 7.089}, "sites": [["Na", "2a", 0, 0.0278, 0], ["Pu", "2b", 0.5, 0.3623, 0.3054], ["C", "2a", 0, 0.4693, 0.9731], ["C", "2b", 0.5, 0.0862, 0.7194], ["O", "2a", 0, 0.3516, 0.3877], ["O", "2b", 0.5, 0.2719, 0.6449], ["O", "4c", 0.2229, 0.3805, 0.0086], ["O", "4c", 0.2855, 0.0129, 0.255]]}}, "values": {"formation_energy_eV_per_atom": -2.291, "energy_above_hull_meV_per_atom": 0, "band_gap_eV": 1.91, "gap_is_direct": true, "least_direct_gap_eV": 1.91, "density_g_per_cm3": 5.54, "volume_Å3_per_atom": 11.6, "magnetic_order": "antiferromagnetic", "kind_of_order_is_decided_in_this_method": true, "net_moment_μB_per_formula_unit": 0.0, "band_gap_with_spin_orbit_eV": 1.63, "dimensions_of_bonding": 3, "is_polar": true, "nearest_neighbours_Å": {"C–O": 1.28, "Na–O": 2.3, "Pu–O": 2.45}, "neighbours": {"Na": "7 O at 2.30 to 2.57 Å", "Pu": "10 O at 2.45 to 2.66 Å", "C1 and C2": "3 O at 1.28 to 1.29 Å", "O1 and O3": "1 C at 1.28 to 1.29 Å, 1 Na at 2.53 to 2.57 Å and 2 Pu at 2.57 to 2.62 Å", "O2": "1 C at 1.29 Å and 2 Pu at 2.45 and 2.66 Å", "O4": "1 C at 1.28 Å, 2 Na at 2.30 and 2.32 Å and 1 Pu at 2.51 Å"}, "shortest_distances_of_other_pairs_Å": {"Na–C": 2.84, "Pu–C": 2.92, "Na–Na": 3.56, "Na–Pu": 3.83, "Pu–Pu": 3.96}, "lowest_mixture_of_other_formulas": [{"formula": "Na2C2O5", "space_group": "P-1", "share_of_atoms": 0.45, "formation_energy_eV_per_atom": -1.802, "structure_is_from": "our own calculations"}, {"formula": "PuO2", "space_group": "Fm-3m", "share_of_atoms": 0.3, "formation_energy_eV_per_atom": -3.613, "structure_is_from": "the Materials Project"}, {"formula": "CO2", "space_group": "Pa-3", "share_of_atoms": 0.225, "formation_energy_eV_per_atom": -1.463, "structure_is_from": "the Materials Project"}, {"formula": "C", "share_of_atoms": 0.025}], "energy_above_that_mixture_meV_per_atom": -67}, "notes_on_the_results": {"notes": ["Through its 7 O, Na shares edges with 2 Na, 4 Pu and 1 C, and corners with 2 Pu and 5 C. Through its 10 O, Pu shares faces with 2 Pu, edges with 4 Na and 3 C, and corners with 2 Na, 2 Pu and 4 C. Through its 3 O, C1 shares edges with 1 Na and 2 Pu, and corners with 1 Na and 2 Pu. Through its 3 O, C2 shares an edge with 1 Pu, and corners with 4 Na and 2 Pu.", "The relaxed crystal is itself among the listed phases, one built by analogy with a form of NaCeC₂O₆.", "An order of the f orbitals strains the crystal by up to 0.4% and shifts atoms by up to 0.05 Å, which is averaged out in the structure that is given. Before that averaging, Pu has 10 O at 2.45 to 2.66 Å.", "Occupations of the f shells' natural orbitals, out of 1 for each spin, with U = 1 eV on Pu: Pu, majority 0.99 × 5, 0.07, 0.04 and minority 0.05, 0.03, 0.02 × 3, 0.01 × 2. These 5f orbitals are found without spin–orbit coupling, which would mix them, so the real states are combinations of them.", "The electrons with a U may settle in several states, and this is the lowest that a search found in this cell. The orbitals with a U have less symmetry than the starting structure, and the atoms were free to follow.", "Its band edges weren't searched for again with spin–orbit coupling, so its gap with that may be too wide."]}, "run_times": {"relaxation_and_ground_state": ["The learned potential PET-OMat, first guess at the structure, which DFT may not use (20 atoms): 15 s on 4 vCPUs (AMD EPYC).", "r²SCAN+U single point, 10 runs (spin-polarised): from 42 s (40 atoms, 12 k-points, light settings) to 5.4 min (20 atoms, 48 k-points) on 4 vCPUs (Intel Xeon), summing to 21 min.", "r²SCAN+U single point, 11 runs (spin-polarised, light settings): from 21 s (20 atoms, 48 k-points) to 64 s (40 atoms, 24 k-points) on 16 vCPUs (Intel Xeon), summing to 7.8 min.", "r²SCAN+U search for the lowest filling of the orbitals, 3 runs (spin-polarised, light settings): from 62 s (40 atoms, 6 k-points) to 4.5 min (20 atoms, 12 k-points) on 4 vCPUs (Intel Xeon), summing to 7.5 min.", "r²SCAN+U relaxation, 5 runs (spin-polarised): from 78 s (20 atoms, 160 k-points, 2 steps) to 10 min (40 atoms, 80 k-points, 3 steps) on 16 vCPUs, summing to 26 min.", "r²SCAN+U single point with band energies, 3 runs (40 atoms, spin-polarised): from 61 s (12 k-points, bands at 11 k-points) to 5.5 min (80 k-points, bands at 76 k-points) on 16 vCPUs (Intel Xeon), summing to 8.6 min.", "r²SCAN+U+SOC single point with band energies (40 atoms, 12 k-points, bands at 11 k-points): 8.1 min on 16 vCPUs (Intel Xeon).", "Together these used 15 vCPU-hours."]}}